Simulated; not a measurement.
{"formula": "BaCdGaF7", "space_group": "C2/c", "property": "relaxed structure and formation energy", "method": {"name": "r²SCAN", "program": "dft", "known_error": "On oxides and halides in our tests, it missed measured formation enthalpies by 0.07 eV per atom and volumes by 1% on average. Its competing phases and elements may have used any of our builds. Put on one zero, their energies agreed within 0.13 meV per atom in nine of ten, but about one magnetic run in fifty ended in another state."}, "notes": ["A learned potential took the relaxation's first steps, and DFT finished it. No distortion of lower symmetry was looked for, except any that an order of spins or orbitals brings, so the crystal may be unstable against one.", "The hull is built from a list of measured and predicted phases of these elements, in the same method. Most of those were relaxed by a learned potential and then loosely by DFT, which in a few left the potential's cell as it was.", "A label such as Cd1 counts that element's sites, in the structure's order.", "The formation energy is relative to bcc Ba, hcp Cd, α-Ga and F₂ molecules.", "Our list of phases has no other structure of this formula, so none was compared.", "The gap of a halide in r²SCAN is typically 25 to 35% too narrow, by our tests."], "structure": {"cell": {"a": 13.893, "b": 5.349, "c": 14.967, "beta": 91.69}, "sites": [["Ba", "8f", 0.1915, 0.464, 0.1241], ["Cd", "4a", 0, 0, 0], ["Cd", "4e", 0, 0.955, 0.25], ["Ga", "8f", 0.1224, 0.4879, 0.875], ["F", "8f", 0.0043, 0.3845, 0.6526], ["F", "8f", 0.0611, 0.1058, 0.1287], ["F", "8f", 0.089, 0.342, 0.4802], ["F", "8f", 0.1223, 0.2332, 0.2995], ["F", "8f", 0.1364, 0.196, 0.9507], ["F", "8f", 0.1607, 0.2785, 0.7777], ["F", "8f", 0.248, 0.0503, 0.595]], "relaxed_in": "r²SCAN", "before_relaxation": {"source": "a measured one from the Crystallography Open Database", "space_group": "C2/c", "cell": {"a": 13.896, "b": 5.354, "c": 14.95, "beta": 91.55}, "sites": [["Ba", "8f", 0.1907, 0.4648, 0.1229], ["Cd", "4a", 0, 0, 0], ["Cd", "4e", 0, 0.9562, 0.25], ["Ga", "8f", 0.1227, 0.4899, 0.8754], ["F", "8f", 0.0033, 0.3846, 0.6532], ["F", "8f", 0.0621, 0.0997, 0.1282], ["F", "8f", 0.0875, 0.3406, 0.4792], ["F", "8f", 0.1223, 0.2321, 0.3], ["F", "8f", 0.1356, 0.1983, 0.9501], ["F", "8f", 0.1625, 0.2827, 0.7783], ["F", "8f", 0.2493, 0.0531, 0.5926]]}}, "values": {"formation_energy_eV_per_atom": -3.217, "energy_above_hull_meV_per_atom": 1, "cohesive_energy_eV_per_atom": 4.43, "band_gap_eV": 5.46, "gap_is_direct": true, "least_direct_gap_eV": 5.46, "density_g_per_cm3": 5.41, "volume_Å3_per_atom": 13.9, "magnetic_order": "none", "dimensions_of_bonding": 3, "is_polar": false, "nearest_neighbours_Å": {"Ga–F": 1.87, "Cd–F": 2.16, "Ba–F": 2.64}, "neighbours": {"Ba": "11 F at 2.64 to 3.15 Å [1 more F at 3.44 Å]", "Cd1": "6 F (2 at 2.16, 2 at 2.23 and 2 at 2.31 Å) [CdF₆ octahedron, angles 82 to 98°]", "Cd2": "8 F at 2.18 to 2.58 Å", "Ga": "6 F at 1.87 to 1.94 Å [GaF₆ octahedron, angles 86 to 97°]", "F1 and F3": "1 Ga at 1.88 to 1.89 Å, 1 Cd at 2.23 to 2.33 Å (Ga–F–Cd 109 to 131°) and 1 Ba at 2.75 to 2.77 Å", "F2": "2 Cd at 2.16 and 2.18 Å (120° apart) and 1 Ba at 2.64 Å", "F4 and F5": "1 Ga at 1.87 to 1.94 Å, 1 Cd at 2.31 to 2.36 Å (Ga–F–Cd 119 to 133°) and 2 Ba at 2.80 to 3.15 Å", "F6": "1 Ga at 1.93 Å, 1 Cd at 2.58 Å and 2 Ba at 2.72 and 2.81 Å", "F7": "1 Ga at 1.87 Å and 2 Ba at 2.75 and 2.90 Å"}, "shortest_distances_of_other_pairs_Å": {"Cd–Ga": 3.44, "Ba–Ga": 3.54, "Cd–Cd": 3.75}, "lowest_mixture_of_other_formulas": [{"formula": "BaGaF5", "space_group": "P2_12_12_1", "share_of_atoms": 0.7, "formation_energy_eV_per_atom": -3.528, "structure_is_from": "the Materials Project"}, {"formula": "CdF2", "space_group": "Fm-3m", "share_of_atoms": 0.3, "formation_energy_eV_per_atom": -2.495, "structure_is_from": "the Materials Project"}], "energy_above_that_mixture_meV_per_atom": 1}, "measured": ["Measured at 293 K: a = 13.896 Å, b = 5.354 Å, c = 14.950 Å and β = 91.55° (Revue de Chimie Minerale 21, 358, 1984; COD 1518056). The relaxed volume is the same. In the measured cell, the relaxed fractional coordinates put every atom within 0.05 Å of its measured place.", "Measured: volume 13.90 Å³/atom (293 K, diffraction)."], "notes_on_the_results": {"notes": ["Through its 11 F, Ba shares a face with 1 Ga, edges with 3 Ba, 4 Cd and 3 Ga, and corners with 2 Ba, 2 Cd and 1 Ga. Through its 6 F, Cd1 shares edges with 2 Ba, and corners with 4 Ba, 2 Cd (Cd–F–Cd 120°) and 4 Ga. Through its 8 F, Cd2 shares edges with 6 Ba and 2 Ga, and corners with 2 Cd and 2 Ga. Through its 6 F, Ga shares a face with 1 Ba, edges with 3 Ba and 1 Cd, and corners with 1 Ba and 3 Cd.", "The relaxed crystal is itself among the listed phases, one from the Materials Project, and the Materials Project or the COD lists a sample in its space group.", "No moments survive from a start with parallel spins.", "The band gap is direct, at Γ."]}, "run_times": {"relaxation_and_ground_state": ["The learned potential PET-MAD, first guess at the structure, which DFT may not use (40 atoms): 22 s on 4 vCPUs (Intel Xeon).", "r²SCAN single point, 2 runs (40 atoms): 15 s (24 k-points, spin-polarised) and 22 s (80 k-points) on 16 vCPUs (AMD EPYC).", "r²SCAN relaxation (40 atoms, 24 k-points, 5 steps): 19 s on 16 vCPUs (AMD EPYC).", "r²SCAN single point with band energies, 2 runs (40 atoms, 24 k-points): 12 s (bands at 5 k-points) and 23 s (bands at 34 k-points) on 16 vCPUs (AMD EPYC).", "Together these used 26 vCPU-minutes."]}}